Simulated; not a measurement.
{"formula": "CuS2O5", "space_group": "C2/c", "property": "altermagnetism and spin splitting", "method": {"name": "r²SCAN+rVV10", "program": "dft", "known_error": "Its classing of a given order agreed with a second analysis for all 137 antiferromagnets in our tests, so it is as sure as the calculated order and structure."}, "notes": ["In the calculated order, spins are opposed in all of the Cu–Cu pairs at 4.02 Å and in none at 4.64 Å. The real crystal's pattern can be another.", "The remaining notes are on the crystal's structure and ground state.", "r²SCAN binds monovalent Cu in oxides too weakly against divalent Cu and the metal, by about 0.1 eV for each Cu atom in our test against measurement. So it makes Cu₂O unstable against CuO and Cu, though the real one is stable.", "Without a U, the gap in r²SCAN+rVV10 of a compound with moments on an open d shell can be several times too narrow.", "r²SCAN+rVV10 can choose the wrong magnetic order, or give one to a crystal that really has none."], "values": {"is_altermagnet": false, "largest_spin_moment_within_a_sphere_μB": 0.6, "best_other_order_less_best_altermagnet_meV_per_magnetic_atom": -0.5}, "structure": {"cell": {"a": 12.43, "b": 4.637, "c": 8.043, "beta": 111.8}, "sites": [["Cu", "4a", 0, 0, 0], ["S", "8f", 0.1296, 0.4165, 0.3261], ["O", "4e", 0, 0.5991, 0.25], ["O", "8f", 0.1211, 0.2383, 0.4763], ["O", "8f", 0.1217, 0.2245, 0.1729]], "relaxed_in": "r²SCAN+rVV10", "starting_structure": "a calculated one from the Open Quantum Materials Database"}, "ground_state": {"method": "r²SCAN+rVV10", "program": "dft", "energy_above_hull_meV_per_atom": 101, "magnetic_order": "antiferromagnetic"}, "notes_on_the_results": {"notes": ["It isn't an altermagnet, since a translation takes one spin's atoms to the other's, which makes the two spins' bands the same at every k-point. Of the orders that were searched, the best altermagnet lies 0.5 meV per Cu higher. That compares the best order of each sort on the structure and k-points of the search's rougher runs, and so leaves out what each gains by relaxing."]}}